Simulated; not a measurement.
{"formula": "Ba2MgSbAs", "space_group": "Cmc2_1", "property": "second-order optical susceptibility", "method": {"name": "r²SCAN perturbation theory to third order, for the electrons at low frequency with the ions held, on the structure from r²SCAN+rVV10", "program": "The DFT code, with our own scripts for the figures over directions", "known_error": "In our tests on CdTe, ZnGeP₂, GaAs and ZnO, whose gaps in r²SCAN are under 1.5 eV, the largest entries were 1.2, 1.2, 1.35 and 3.2 times those measured with infrared light (ZnO's by Zu et al., arXiv:2304.14532), and a smaller entry was far rougher."}, "notes": ["The response has local fields but no excitons, and keeps r²SCAN's own gap, which is about 1.2 eV on its k-mesh, though a mesh can miss the band edges.", "d is half of χ⁽²⁾, in Voigt's notation with x, y and z along a, b and c. Symmetry, and Kleinman's at low frequency, gives the entries that aren't listed, and all change sign in the inverted crystal.", "A powder's d is Kurtz and Perry's root mean square over orientations, which ignores phase matching. The largest d is a size, without its sign.", "The values leave out spin–orbit coupling.", "The remaining notes are on the crystal's structure and ground state.", "Without spin–orbit coupling, a narrow gap in r²SCAN+rVV10 of a compound of Sb, Te, Hg or Tl can be too wide as well as too narrow.", "With spin–orbit coupling a gap in r²SCAN+rVV10 is usually too narrow, so it needn't be nearer the real one than the gap without."], "structure": {"cell": {"a": 4.781, "b": 18.314, "c": 7.948}, "sites": [["Ba", "4a", 0, 0.0312, 0], ["Ba", "4a", 0, 0.1958, 0.2936], ["Mg", "4a", 0, 0.4087, 0.1375], ["Sb", "4a", 0, 0.1695, 0.723], ["As", "4a", 0, 0.4449, 0.7957]], "relaxed_in": "r²SCAN+rVV10", "starting_structure": "a calculated one from the Open Quantum Materials Database"}, "values": {"powder_d_pm_per_V": 10.8, "largest_d_with_pump_and_harmonic_polarised_alike_pm_per_V": 18.2, "light_polarised_for_that_d": "at θ = 58° from z and φ = 90° from x", "d_pm_per_V": {"d32": -17.0, "d33": 8.75, "d31": 1.32}, "refractive_indices_for_light_polarised": {"along a": 2.952, "along b": 2.861, "along c": 2.896}, "miller_ratio_pm_per_V": 0.026}, "ground_state": {"method": "r²SCAN+rVV10", "program": "dft", "energy_above_hull_meV_per_atom": 30, "magnetic_order": "none"}, "notes_on_the_results": {"notes": ["Miller's ratio is the powder's d over the cube of the mean linear susceptibility. The run bounds its own numerical error at 0.05 pm/V in an entry of d."]}, "run_times": {"this_property": ["r²SCAN DFPT Raman tensors and χ⁽²⁾ with their ground state (10 atoms, 75 k-points, 320-point k-mesh for the density and further k-points of its own for the field's response): 16 min on 16 vCPUs (Intel Xeon)."]}}